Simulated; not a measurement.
{"title": "Diffusion of Y through Mo₃Si, by Mo vacancies", "series": ["Guests in Mo₃Si, on the Mo site", "Y in silicides, on a metal's site"], "method": "Plane-wave PAW DFT in our DFT code, in a neutral periodic cell of the ideal crystal, of fixed size, at 0 K, with no zero-point energy or spin–orbit coupling. The learned potential PET-MAD-S 1.6 proposed starting structures, and gives none of the values. r²SCAN relaxed them with quicker settings: a 2×2×2 k-mesh, a smearing of 0.2 eV, coarser grids, larger cores for a host's late metals, and plane waves that fade out around 390 eV. r²SCAN's energies are single points at those structures, on a 5×5×5 mesh (interpolated from a coarser one) with that cutoff at 450 eV and a search for lower electronic and magnetic states, and are extrapolated from a smearing of 0.1 eV to none. PBEsol, RPBE and optB86b-vdW gave single points on the coarse mesh, with spin only where r²SCAN has moments and with those structures stretched to each one's own lattice, and take r²SCAN's correction for the mesh.", "search": "The potential found 10 forms and tried 57 paths between them. r²SCAN then made 9 relaxations, screened the saddles that could matter by single points, and made 5 climbing-image elastic bands, from bent starts. No saddle's vibrations were calculated. The search allows one vacancy, within 4.6 Å of the guest, and at most one host atom on a wrong site, so it leaves out clusters of vacancies. This is diffusion through the perfect lattice, while in a real film grain boundaries are often much faster.", "definitions": "The migration barrier is the highest saddle of the lowest path found on which the guest can travel without end, over the defect's lowest form. The pair has to travel as a whole, so the vacancy must also get round the guest, or leave it and come back. A binding energy is positive where the two attract. The activation energies are the highest saddle over the lone guest on its site, with and without the cost of making the vacancy, and hold at low temperature while few guests are paired. But where a vacancy costs less than the binding energy, most guests on these sites are paired in equilibrium, so the one with equilibrium vacancies counts from the pair, and equals the migration barrier. Clusters aren't allowed for. A guest that prefers another sort of site has to pay that difference too. A removed host atom goes to a reservoir at either of two limits. Each is where the host meets that pure element (body-centred cubic Mo; diamond-cubic Si) or, if that comes first, where the other element's vacancies cost nothing. Each method has its own limits, which are named as in r²SCAN. These are outer bounds, which ignore antisites, the host's other compounds and any that the guest would form. A relaxation volume is by how much the defect would swell a free crystal, and directions are on the conventional cell's three axes.", "known_errors": "Against measurements, the main method's activation energies with equilibrium vacancies, taken at a pure element's chemical potential or midway between the two and not at these records' narrower limits, were 51% off on average (2.25 eV, and at worst 101% too high, for Mo in MoSi₂) for 10 cases in TiC, ZrC, NbC, NiAl, MoSi₂, TiSi₂, CoSi₂ and TiN, and 9 were too high. That misses our mark for the values. The other functionals erred alike. The cell's size and the search's limits explain a part. The rest, which wasn't tested, is probably that real samples are off stoichiometry, and diffuse by clusters of defects or along boundaries. So diffusion in a real film may be many decades faster. The barrier wasn't checked apart from the other terms. In tests, a final mesh 1.6 times as dense moved 9 barriers by 0.01 eV on average (0.4% of their size, and 0.03 eV at most), and 21 vacancies' formation energies by 0.03 eV on average (1.4% of their size, and 0.13 eV at most). Cells of twice the size moved 14 barriers by 0.09 eV on average (3.0% of their size, and 0.39 eV at most), and 12 vacancies' formation energies by 0.07 eV on average (2.3% of their size, and 0.29 eV at most). VASP in our DFT code's place moved 7 barriers by 0.01 eV on average (0.3% of their size, and 0.02 eV at most), and 4 vacancies' formation energies by 0.01 eV on average (0.3% of their size, and 0.02 eV at most). The search can miss a lower path or form. Of 53 routes that a test searched again, twice as hard and with other potentials, 4 ended with a saddle or a resting form over 0.1 eV lower, and 2 with one that much higher, by up to 23% of the barrier. Binding energies are less sure in proportion. The denser mesh moved 7 of them by 0.03 eV on average (9% of their size, and 0.06 eV at most), and the larger cells moved 10 by 0.04 eV (10%, and 0.14 eV at most).", "host": {"name": "Mo₃Si", "structure": "Cr₃Si type (A15)", "space_group": "Pm-3n (223)", "r²SCAN lattice constants, Å": [4.884, 4.884, 4.884], "r²SCAN bulk modulus, GPa": 264, "supercell": "128 sites, at least 13.81 Å from their images", "formation energy, eV per atom": {"r²SCAN": -0.33, "PBEsol": -0.37, "RPBE": -0.31, "optB86b-vdW": -0.31}, "r²SCAN mean Bader charges, e": {"Mo": 0.21, "Si": -0.62}, "r²SCAN chemical potentials, in eV from the pure elements'": {"Mo-rich": {"Mo": 0.0, "Si": -1.32}, "Si-rich": {"Mo": -0.44, "Si": 0.0}}}, "values": {"migration barrier, eV": {"r²SCAN": 4.54, "PBEsol": 4.43, "RPBE": 4.22, "optB86b-vdW": 4.25}, "vacancy's formation energy, eV": {"against pure Mo": {"r²SCAN": 2.22, "PBEsol": 2.33, "RPBE": 2.03, "optB86b-vdW": 2.16}, "Mo-rich": {"r²SCAN": 2.22, "PBEsol": 2.33, "RPBE": 2.03, "optB86b-vdW": 2.16}, "Si-rich": {"r²SCAN": 1.78, "PBEsol": 1.83, "RPBE": 1.62, "optB86b-vdW": 1.75}}, "activation energy with equilibrium vacancies, eV": {"Mo-rich": {"r²SCAN": 4.97, "PBEsol": 5.06, "RPBE": 4.5, "optB86b-vdW": 4.74}, "Si-rich": {"r²SCAN": 4.54, "PBEsol": 4.57, "RPBE": 4.22, "optB86b-vdW": 4.33}}, "binding energy of the lowest pair, eV": {"r²SCAN": 1.79, "PBEsol": 1.69, "RPBE": 1.75, "optB86b-vdW": 1.67}, "activation energy at a fixed concentration of vacancies, eV": {"r²SCAN": 2.75, "PBEsol": 2.73, "RPBE": 2.47, "optB86b-vdW": 2.58}, "r²SCAN binding energy of a pair 4.57 Å apart, partly with the quicker settings, eV": 0.0, "the path's highest hop that moves the guest": {"in which": "an atom of Mo moves 3.25 Å and the guest moves 1.18 Å", "its top over the lowest pair, eV": {"r²SCAN": 4.54, "PBEsol": 4.43, "RPBE": 4.22, "optB86b-vdW": 4.25}}, "directions": "That barrier is for travel along [0 1 0] or any equivalent. A vacancy that goes further than 4.6 Å from the guest wasn't tried, and might open more directions at that barrier.", "migration barrier in all three dimensions (an upper bound), eV": {"r²SCAN": 4.62, "PBEsol": 4.48, "RPBE": 4.3, "optB86b-vdW": 4.31}, "agreement": "r²SCAN, PBEsol, RPBE and optB86b-vdW put the migration barrier from 4.22 to 4.54 eV, a spread of 7% of r²SCAN's value."}, "rates": {"about": "Each is log₁₀ of a rate in s⁻¹, as ν exp(−E/kT) with that functional's energy. ν is 4.4 THz, the frequency in a sine-shaped well of the limiting hop's r²SCAN height, length and mass. That leaves out the entropy and the number of equivalent hops, which can add two or more decades, and an error of 0.1 eV is 0.75 decades at 400 °C.", "one pair's passages over the highest saddle": {"100 °C": {"r²SCAN": -48.7, "PBEsol": -47.2, "RPBE": -44.4, "optB86b-vdW": -44.8}, "400 °C": {"r²SCAN": -21.4, "PBEsol": -20.5, "RPBE": -19.0, "optB86b-vdW": -19.2}, "800 °C": {"r²SCAN": -8.7, "PBEsol": -8.2, "RPBE": -7.2, "optB86b-vdW": -7.3}}}, "the lowest form, in r²SCAN": {"form": "The guest lies off the sites, 1.21 Å from the nearest. Empty sites: Mo (1.2 Å from the guest), Mo (1.2 Å from the guest).", "guest's nearest atoms' distances, Å": {"Si": [2.69, 2.69, 3.35, 3.36, 3.37, 3.37], "Mo": [2.91, 2.92, 2.92, 2.92, 3.47, 3.49]}, "guest's Bader charge, e": 1.48, "guest's Bader volume, Å³": 14.3, "guest's moment, μB": 0.0, "relaxation volume, Å³": 2.0, "atoms around the guest (x y z from it, Å)": "Si 0.01 0.00 2.69; Si 0.01 0.00 -2.69; Mo 0.01 -2.63 1.26; Mo 0.01 -2.63 -1.26; Mo 0.01 2.63 1.26; Mo 0.01 2.63 -1.26; Si -2.35 -2.39 0.00; Si -2.35 2.39 0.00; Si 2.37 -2.39 0.00; Si 2.37 2.39 0.00; Mo -3.47 0.00 0.00; Mo 3.49 0.00 0.00"}, "the highest saddle, in r²SCAN": {"on a hop in which": "an atom of Mo moves 3.25 Å and the guest moves 1.18 Å", "guest's nearest atoms' distances, Å": {"Mo": [2.52, 2.65, 2.98, 3.01, 3.06, 3.09, 3.1, 3.13, 3.16], "Si": [2.78, 2.84, 2.85, 2.9]}, "guest's Bader charge, e": 1.26, "guest's Bader volume, Å³": 13.3, "guest's moment, μB": 0.0, "relaxation volume, Å³": 7.2, "atoms around the guest (x y z from it, Å)": "Mo 2.07 0.85 1.16; Mo -2.65 0.02 0.04; Si 1.00 -2.59 0.00; Si 0.92 2.68 -0.09; Si -1.46 0.01 -2.45; Si -1.44 0.02 2.52; Mo 0.98 1.23 -2.54; Mo 0.98 -1.23 -2.56; Mo 1.02 -1.07 2.68; Mo -1.43 -2.46 -1.20; Mo -1.44 -2.44 1.27; Mo -1.48 2.48 -1.22; Mo -1.49 2.49 1.26"}, "path": {"about": "Energies here are r²SCAN's with the quicker settings, over form A, which is the lowest with the final ones. These hops can be repeated without end, and each round advances the guest by 2.44 Å along [0 1 0] on average.", "forms": {"A": {"energy, eV": 0.0, "form": "The guest lies off the sites, 1.21 Å from the nearest. Empty sites: Mo (1.2 Å from the guest), Mo (1.2 Å from the guest)."}, "B": {"energy, eV": 1.78, "form": "The guest is on a site of Mo, 0.15 Å from its centre. Empty site: Mo (2.8 Å from the guest)."}}, "hops": [{"from": "A", "to": "B", "in which": "an atom of Mo moves 3.25 Å and the guest moves 1.18 Å", "top, eV": 4.54}, {"from": "B", "to": "B", "in which": "the guest moves 2.69 Å", "top, eV": 3.66}, {"from": "B", "to": "A", "in which": "an atom of Mo moves 3.25 Å and the guest moves 1.18 Å", "top, eV": 4.54}]}, "run_times": ["r²SCAN relaxation of the perfect supercell, in our DFT code (128 atoms): 153 s on 16 vCPUs (Intel Xeon).", "r²SCAN single points at the full cutoff, on the fine mesh with a search for lower electronic states, and on the coarse mesh, in our DFT code, 7 runs (127 to 128 atoms): 40 to 60 s each on one H100.", "single points in PBEsol, RPBE, optB86b-vdW, in our DFT code, 4 runs (127 to 128 atoms): 12 to 28 s each on one H100.", "relaxations of a reference crystal or molecule in each functional, in our DFT code, 8 runs (1 to 8 atoms): 5 to 21 s each on 8 vCPUs (AMD EPYC).", "a search for forms and paths with the learned potential PET-MAD-S 1.6, which only proposes structures (127 atoms): 1,383 s on 8 vCPUs (AMD EPYC).", "a stretch of the search for the lowest path, which is many r²SCAN relaxations and elastic bands, in our DFT code (127 atoms): 133 s on one H100.", "a search for single sites' forms with the learned potential PET-MAD-S 1.6, which only proposes structures, 2 runs (127 to 128 atoms): 98 to 691 s each on 4 vCPUs (AMD EPYC).", "r²SCAN relaxations of one site, in our DFT code, 2 runs (127 to 128 atoms): 131 to 139 s each on 8 vCPUs (AMD EPYC, AMD EPYC 9755)."]}